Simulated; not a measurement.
{"formula": "Sr2AuSn", "space_group": "P2_1/m", "property": "Mössbauer parameters", "of": {"nucleus": "197Au"}, "method": {"name": "r²SCAN", "program": "dft", "known_error": "Those of linear gold(I) were 11 to 38% too small, and those of square-planar gold(III) up to 1.9 mm/s off, most of all where the measured one is near zero."}, "notes": ["Spin–orbit coupling is left out, which can move the gradients at and beside Au and Sn. In our tests it moved some heavy elements' by next to nothing, and Bi's in Bi₂Se₃ by over half.", "The line was fitted to shifts from −1.47 to +2.45 mm/s, so one outside that range may be further off."], "values": {"sites": {"Au": {"isomer_shift_mm_per_s": null, "quadrupole_splitting_mm_per_s": 4.23, "Vzz_1e21_V_per_m2": 36.5, "asymmetry": 0.76, "Vzz_axis": "at 89° to its shortest bond (to Sn)"}}}, "structure": {"cell": {"a": 6.322, "b": 4.818, "c": 9.033, "beta": 109.52}, "sites": [["Sr", "2e", 0.1991, 0.25, 0.4225], ["Sr", "2e", 0.7222, 0.25, 0.9357], ["Au", "2e", 0.1619, 0.25, 0.7852], ["Sn", "2e", 0.6379, 0.25, 0.2863]], "relaxed_in": "r²SCAN", "starting_structure": "a calculated one from the Alexandria database"}, "ground_state": {"method": "r²SCAN", "program": "dft", "energy_above_hull_meV_per_atom": 54, "magnetic_order": "none"}, "notes_on_the_results": {"notes": ["The parameters are for atoms at rest. Velocities are for the γ ray of 77.3 keV. The splitting has the sign of eQVzz, for the ground level's tabulated quadrupole moment Q of +547 mb (Stone, IAEA, INDC(NDS)-0833, 2021).", "At Au the isomer shift comes out as +5.11 mm/s.", "By Löwdin's projections in the DFT code, Au's d orbitals hold 9.68 electrons, and dxy + dx²−y² − (dxz + dyz)/2 − dz² is −0.04, with z along the axis of Vzz. These counts move charge from anions to cations, so they compare only between sites with like neighbours, and to about 0.03 electron. A positive imbalance makes Vzz more positive, but uneven p orbitals, which aren't counted, often outweigh it.", "The isomer shift is against a source in Pt, from the density at the nucleus by a straight line that is fitted to the measured shifts of 12 sites. It misses those by nearly a fifth of their range, so the shift isn't given as a value."]}, "run_times": {"this_property": ["r²SCAN single point with electric field gradients (8 atoms, 1,560 k-points): 41 s on 16 vCPUs (Intel Xeon).", "r²SCAN single point with electric field gradients on a coarser k-mesh as a check (8 atoms, 756 k-points): 2.6 min on 4 vCPUs (Intel Xeon).", "r²SCAN single point (8 atoms, 350 k-points): 21 s on 16 vCPUs (Intel Xeon).", "Together these used 27 vCPU-minutes."]}}